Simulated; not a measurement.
{"formula": "W3MoTe8", "space_group": "P-6m2", "property": "Bader charges", "method": {"name": "r²SCAN+rVV10, with Bader's analysis of the density", "program": "our DFT code", "known_error": "In our tests on over 100 crystals, our DFT code's and VASP's mean charges of an element differed by 0.01 e in the median, and by about 0.3 e at most, in perchlorates, where our DFT code's match a calculation with all the electrons."}, "notes": ["A Bader charge is not an oxidation state: in a salt it's usually smaller, and in an alloy it also counts how the atoms share the space.", "Our own script averages the atoms' charges, and gives any maximum of the density on a bond between two like atoms of a non-metal or metalloid to those atoms.", "The values leave out spin–orbit coupling.", "The remaining notes are on the crystal's structure and ground state.", "Without spin–orbit coupling, a narrow gap in r²SCAN+rVV10 of a compound of Sb, Te, Hg or Tl can be too wide as well as too narrow.", "With spin–orbit coupling a gap in r²SCAN+rVV10 is usually too narrow, so it needn't be nearer the real one than the gap without."], "structure": {"cell": {"a": 3.54, "c": 28.406}, "sites": [["W", "1a", 0, 0, 0], ["W", "2h", "1/3", "2/3", 0.2501], ["Mo", "1b", 0, 0, 0.5], ["Te", "2g", 0, 0, 0.1868], ["Te", "2g", 0, 0, 0.3134], ["Te", "2h", "1/3", "2/3", 0.0633], ["Te", "2h", "1/3", "2/3", 0.4368]], "relaxed_in": "r²SCAN+rVV10", "starting_structure": "a calculated one from the Alexandria database"}, "values": {"mean_charges_e": {"W": 0.73, "Mo": 0.68, "Te": -0.36}, "mean_basin_volumes_Å3": {"W": 16.8, "Mo": 16.1, "Te": 30.2}}, "ground_state": {"method": "r²SCAN+rVV10", "program": "our DFT code", "energy_above_hull_meV_per_atom": 23, "magnetic_order": "none"}, "run_times": {"this_property": ["Our DFT code, r²SCAN+rVV10 single point with Bader charges (12 atoms, 242 k-points): 46 s on 4 vCPUs (AMD EPYC)."]}}